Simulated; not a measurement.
{"formula": "Au6In", "space_group": "R-3", "property": "plasma frequency and Fermi velocity", "method": {"name": "r²SCAN", "program": "The DFT code and BoltzTraP2 26.3.1", "known_error": "In our tests on 28 metals, its plasma frequencies missed the measured ones by 13% in the median and were mostly too high, most of all in the magnets Fe and FeSn, at 1.7 and 2.6 times the measured."}, "notes": ["BoltzTraP2 interpolated the bands from 2256 irreducible k-points. The sums over the Fermi surface are at 300 K, without spin–orbit coupling. The plasma frequency is Drude's, unscreened. All electrons are taken to have one mean free path λ, which isn't calculated. Correlations that make electrons heavier are left out."], "values": {"plasma_frequency_eV": 8.02, "rms_fermi_velocity_1e5_m_per_s": 12.4, "resistivity_times_mean_free_path_1e-16_ohm_m2": 9.75, "lowest_plasma_frequency_eV": 7.77, "highest_plasma_frequency_eV": 8.14, "resistivity_times_mean_free_path_along_best_axis_1e-16_ohm_m2": 9.75, "resistivity_times_mean_free_path_along_worst_axis_1e-16_ohm_m2": 9.75}, "structure": {"cell": {"a": 12.315, "c": 2.914}, "sites": [["Au", "18f", 0.0524, 0.2421, 0.6324], ["In", "3a", 0, 0, 0]], "relaxed_in": "r²SCAN", "starting_structure": "a calculated one from the Alexandria database"}, "ground_state": {"method": "r²SCAN", "program": "dft", "energy_above_hull_meV_per_atom": 66, "magnetic_order": "none"}, "notes_on_the_results": {"notes": ["The plasma frequency is 8.14 eV in the ab plane and 7.77 along c, with a root mean square of 8.02. On their own k-mesh, these sums have 0.29 states per eV and atom at the Fermi level."]}, "run_times": {"this_property": ["r²SCAN single point with band energies (7 atoms, 350 k-points, bands at 122 k-points): 20 s on 4 vCPUs (AMD EPYC).", "r²SCAN single point with band energies, 7 runs (7 atoms, 350 k-points): from 11 s (bands at 320 k-points) to 19 s (bands at 354 k-points) on 16 vCPUs (AMD EPYC), summing to 1.8 min.", "BoltzTraP2, band interpolation and Boltzmann transport, 4 runs (7 atoms, 5 bands): from 13 s (882 irreducible k-points) to 28 s (2,256 irreducible k-points) on 4 vCPUs (Intel Xeon), summing to 72 s.", "Together these used 34 vCPU-minutes."]}}